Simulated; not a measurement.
{"formula": "MgAl2C2", "space_group": "P-3m1", "property": "self-trapping of a carrier as a small polaron", "of": {"carrier": "hole"}, "method": {"name": "r²SCAN supercell at one k-point, searched from several distortions in PBEsol, with the carrier's self-interaction avoided by taking its energy from an orbital of the distorted, neutral cell and its forces from a run with a twentieth of it", "program": "VASP 6.6.1, with our DFT code for the permittivities", "known_error": "In 34 cases in oxides and halides, of which only three were free holes, it agreed with measurement on whether a carrier traps itself."}, "notes": ["A starting distortion around a single atom was calculated for C, and for no other element.", "The remaining notes are on the crystal's structure and ground state.", "The gap in r²SCAN is typically 20 to 30% too narrow, by our tests."], "values": {"trapping_energy_eV": 0.0}, "structure": {"cell": {"a": 3.373, "c": 5.785}, "sites": [["Mg", "1a", 0, 0, 0], ["Al", "2d", "1/3", "2/3", 0.3506], ["C", "2d", "1/3", "2/3", 0.7296]], "relaxed_in": "r²SCAN", "starting_structure": "a measured one from the Crystallography Open Database"}, "ground_state": {"method": "r²SCAN", "program": "our DFT code", "energy_above_hull_meV_per_atom": 0, "magnetic_order": "none"}, "notes_on_the_results": {"notes": ["The supercell has 90 atoms, and its images lie 10.1 Å apart. In that cell, at one mean-value k-point, away from Γ, VASP relaxed one starting distortion with PBEsol, in which it never bound the hole, and then that one with r²SCAN. In r²SCAN, at that k-point, the undistorted cell's highest filled orbital is 89% on C and 7% on Al, counting only what lies within spheres about the atoms.", "No self-trapped hole was found. From the likeliest starting structure it spread too far to count as localised in both functionals, even when the forces that it exerts on the atoms were artificially increased. So the trapping energy is given as 0. A large polaron, wider than the cell, isn't ruled out."]}, "run_times": {"this_property": ["Our DFT code, r²SCAN single point (5 atoms, 196 k-points): 5 s on 4 vCPUs (AMD EPYC).", "Our DFT code, r²SCAN DFPT Γ-point phonons, permittivity and Born charges with their ground state (5 atoms, 196 k-points, further k-points of its own for the field's response): 10 s on 4 vCPUs (AMD EPYC 9R45).", "pydefect, finite-size charge corrections, 2 runs: 2 to 3 s each on 4 vCPUs (AMD EPYC)."]}}